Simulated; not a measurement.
{"formula": "La4C2Br5", "space_group": "Immm", "property": "surface energy and work function", "of": {"face": "(0 1 3)", "terminations": ["Br (out of LaBr2), with La (out of La2Br) at 1.36 Å, LaBr (out of LaBr2) at 2.78 Å and C at 3.23 Å beneath it as cut", "Br (out of LaBr2), with LaBr (out of La2Br) at 1.36 Å, LaBr (out of LaBr2) at 2.78 Å and C at 3.23 Å beneath it as cut"]}, "method": {"name": "r²SCAN+rVV10 on a slab", "program": "dft", "known_error": "In our r²SCAN tests, work functions were 0.2 eV too low on average and up to 0.7 (37 faces of 16 crystals), and five elements' mean surface energies within 21% of measurement; compounds' are untested."}, "notes": ["The surface stress is rough: in our test on one face of a metal, it went from 0.8 to 1.9 N/m with the mesh and the thickness.", "The cut isn't flat, but goes round some atoms.", "The cut breaks 13.0 La–Br (3.16 to 3.52 Å) bonds per nm², for the two new faces together.", "The slab's two sides differ, so its energy and stress are their means, and any pair of numbers is in the order of the terminations.", "The slab is bare and stoichiometric. A learned potential (PET-OMat) chose its cut and starting positions, from which r²SCAN+rVV10 relaxed it, with its middle held. A reconstruction may have been missed, and no other thickness was tried."], "values": {"mean_surface_energy_J_per_m2": 0.43, "work_function_eV": [2.39, 3.66], "mean_tensile_surface_stress_averaged_over_directions_N_per_m": 0.0, "outer_atoms_move_out_from_slab_middle_A": [{"Br": 0.04}, {"Br": 0.07}]}, "structure": {"cell": {"a": 3.989, "b": 8.294, "c": 18.1}, "sites": [["La", "4g", 0, 0.2949, 0], ["La", "4i", 0, 0, 0.3329], ["C", "4i", 0, 0, 0.4607], ["Br", "2b", 0, 0.5, 0.5], ["Br", "8l", 0, 0.2184, 0.1661]], "relaxed_in": "r²SCAN+rVV10", "starting_structure": "a calculated one from the Materials Project", "slab": {"atoms": 33, "thickness_A": 14.6, "surface_cell": {"a": 3.99, "b": 15.51, "gamma": 82.6}}}, "ground_state": {"method": "r²SCAN+rVV10", "program": "dft", "energy_above_hull_meV_per_atom": 0, "magnetic_order": "none"}, "notes_on_the_results": {"notes": ["The remaining notes are on the crystal's structure and ground state.", "An estimate puts this formula's other structure higher. It rests on a stored DFT result in the DFT code's r²SCAN, shifted by a fit to the scale of the DFT code's r²SCAN+rVV10. Only the shift depends on a structure that a learned potential relaxed."]}, "run_times": {"this_property": ["The learned potential PET-OMat, first guess at the structure, which DFT may not use (11 atoms): 11 s on 4 vCPUs (Intel Xeon).", "The learned potential PET-OMat, screening and relaxations of candidate slabs, 3 runs (at most 112 atoms): from 72 s (1 face) to 3.2 min (13 faces) on 16 vCPUs (AMD EPYC), summing to 5.8 min.", "r²SCAN+rVV10 relaxation in a fixed cell, 3 runs (cell with vacuum): from 83 s (44 atoms, 20 k-points, 6 steps) to 1.9 min (22 atoms, 50 k-points, 7 steps) on 16 vCPUs (Intel Xeon), summing to 5.0 min.", "r²SCAN+rVV10 single point, 6 runs: from 25 s (22 atoms, 98 k-points, cell with vacuum) to 2.8 min (33 atoms, 56 k-points, cell with vacuum) on 16 vCPUs (Intel Xeon), summing to 8.1 min.", "Together these used 5.0 vCPU-hours.", "These runs were for 3 cuts of its faces together."]}}